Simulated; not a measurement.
{"formula": "V2GeC", "space_group": "P6_3/mmc", "property": "phonon spectrum", "method": {"name": "harmonic phonons by finite displacements in r²SCAN", "program": "The DFT code for the forces and phonopy 4.13 for the interpolation, with our own scripts for the force constants and sums", "known_error": "In our tests on crystals that r²SCAN makes metals without moments, the entropy at 298 K was typically 2% from the measured one and at worst 13% too low (13 crystals), the highest optical frequency at Γ, without any longitudinal shift, typically 4% and at worst 14% (14), and the zone's boundary wasn't tested."}, "notes": ["The force constants are from frozen waves at 8 distinct wavevectors, on a superlattice that is at least 12 Å across.", "The electrons are smeared by 0.15 eV, which weakens any anomaly that comes from the Fermi surface.", "The sums over the modes are given whether or not the crystal survives to each temperature, and leave out anharmonicity, thermal expansion and the electrons' part.", "The k-points can move a metal's low modes far: in our tests a denser mesh raised one by half in one metal, and made a large imaginary one real in another.", "An instability that the Fermi surface causes between the calculated wavevectors could be missed, as could a weak one to a uniform strain.", "The Debye temperature is that of a Debye spectrum with the same mean frequency, and can lie far from the usual one, which rests on the sound waves.", "The dispersion's lines are in the reciprocal axes of the conventional cell, and run from Γ up to the wave that doubles the primitive cell. A point with * is interpolated, which is least sure for the lowest branches, and can make a real mode imaginary."], "structure": {"cell": {"a": 3.001, "c": 12.031}, "sites": [["V", "4f", "1/3", "2/3", 0.5888], ["Ge", "2c", "1/3", "2/3", 0.25], ["C", "2a", 0, 0, 0]], "relaxed_in": "r²SCAN", "starting_structure": "a calculated one from the Materials Project"}, "values": {"has_imaginary_modes": false, "highest_frequency_cm-1": 665, "optical_frequencies_at_gamma_cm-1": [120, 120, 124, 124, 164, 164, 164, 199, 258, 258, 259, 259, 290, 316, 347, 634, 636, 661, 661, 665, 665], "frequencies_at_zone_boundary_cm-1": {"A": [67, 67, 67, 67, 93, 93, 154, 154, 154, 154, 253, 253, 259, 259, 259, 259, 334, 334, 635, 635, 663, 663, 663, 663], "M": [126, 129, 159, 159, 198, 214, 242, 250, 255, 256, 257, 260, 269, 280, 319, 320, 325, 330, 609, 610, 624, 631, 658, 663], "L": [128, 128, 157, 157, 206, 206, 246, 246, 260, 260, 261, 261, 270, 270, 320, 320, 328, 328, 610, 610, 628, 628, 661, 661]}, "dispersion_cm-1": {"(ζ, 0, 0)": {"ζ = 0": [0, 0, 0, 120, 120, 124, 124, 164, 164, 164, 199, 258, 258, 259, 259, 290, 316, 347, 634, 636, 661, 661, 665, 665], "ζ = 1/8*": [58, 74, 95, 105, 121, 138, 142, 169, 180, 187, 225, 248, 262, 264, 268, 296, 328, 348, 630, 631, 656, 658, 660, 665], "ζ = 1/4": [93, 104, 125, 143, 160, 174, 182, 192, 221, 229, 230, 266, 269, 269, 286, 307, 340, 346, 620, 620, 640, 647, 659, 663], "ζ = 3/8*": [123, 128, 133, 168, 191, 203, 221, 229, 230, 247, 265, 266, 268, 287, 305, 315, 335, 335, 612, 612, 628, 636, 660, 661], "ζ = 1/2": [126, 129, 159, 159, 198, 214, 242, 250, 255, 256, 257, 260, 269, 280, 319, 320, 325, 330, 609, 610, 624, 631, 658, 663]}, "(ζ, ζ, 0)": {"ζ = 0": [0, 0, 0, 120, 120, 124, 124, 164, 164, 164, 199, 258, 258, 259, 259, 290, 316, 347, 634, 636, 661, 661, 665, 665], "ζ = 1/6*": [96, 120, 128, 163, 165, 183, 195, 203, 224, 228, 242, 264, 277, 289, 292, 308, 340, 343, 613, 614, 644, 647, 654, 656], "ζ = 1/4": [128, 141, 155, 165, 204, 207, 225, 236, 244, 251, 253, 271, 300, 302, 306, 308, 336, 339, 589, 594, 641, 644, 644, 653], "ζ = 1/3*": [152, 152, 156, 157, 207, 207, 246, 246, 256, 256, 261, 261, 301, 301, 305, 305, 341, 345, 574, 583, 643, 643, 646, 646], "ζ = 1/2": [126, 129, 159, 159, 198, 214, 242, 250, 255, 256, 257, 260, 269, 280, 319, 320, 325, 330, 609, 610, 624, 631, 658, 663]}, "(0, 0, ζ)": {"ζ = 0": [0, 0, 0, 120, 120, 124, 124, 164, 164, 164, 199, 258, 258, 259, 259, 290, 316, 347, 634, 636, 661, 661, 665, 665], "ζ = 1/8*": [17, 17, 23, 110, 110, 132, 132, 155, 163, 163, 207, 259, 259, 259, 259, 286, 318, 346, 634, 636, 661, 661, 665, 665], "ζ = 1/4*": [34, 34, 47, 97, 97, 136, 141, 141, 161, 161, 223, 259, 259, 259, 259, 278, 323, 343, 634, 636, 662, 662, 664, 664], "ζ = 3/8*": [51, 51, 70, 83, 83, 115, 148, 148, 158, 158, 238, 259, 259, 259, 259, 267, 328, 339, 635, 635, 662, 662, 664, 664], "ζ = 1/2": [67, 67, 67, 67, 93, 93, 154, 154, 154, 154, 253, 253, 259, 259, 259, 259, 334, 334, 635, 635, 663, 663, 663, 663]}}, "density_of_states": {"bin_width_cm-1": 40, "percent_of_modes": [0, 1, 4, 12, 8, 12, 18, 12, 8, 0, 0, 0, 0, 0, 2, 10, 13]}, "mean_frequency_cm-1": 331, "mean_frequency_by_element_cm-1": {"V": 271, "Ge": 174, "C": 608}, "debye_temperature_of_the_mean_frequency_K": 635, "widest_gap_cm-1": 225, "branch_groups": [{"branches": 18, "range_cm-1": [0, 349], "kinetic_energy_percent": {"V": 65, "Ge": 33}}, {"branches": 6, "range_cm-1": [574, 665], "kinetic_energy_percent": {"C": 93}}], "zero_point_energy_meV_per_atom": 61.6, "vibrational_free_energy_meV_per_atom": {"50 K": 61, "100 K": 60, "200 K": 51, "298 K": 34, "600 K": -55, "1000 K": -229}, "vibrational_entropy_J_per_K_mol_atoms": {"50 K": 0.8, "100 K": 4.3, "200 K": 13.0, "298 K": 20.2, "600 K": 35.5, "1000 K": 47.7}, "isochoric_heat_capacity_J_per_K_mol_atoms": {"50 K": 2.3, "100 K": 8.5, "200 K": 16.2, "298 K": 19.8, "600 K": 23.4, "1000 K": 24.3}, "isochoric_specific_heat_at_298_K_J_per_g_K": 0.424, "mean_on_site_force_constant_N_per_m": {"V": 245, "Ge": 143, "C": 270}, "rms_displacement_along_one_axis_at_298_K_Å": {"V": 0.058, "Ge": 0.07, "C": 0.063}, "rms_displacement_along_one_axis_at_0_K_Å": {"V": 0.037, "Ge": 0.039, "C": 0.051}, "rms_displacement_by_axis_at_298_K_Å": {"V": {"c": 0.06, "perpendicular to c": 0.057}, "Ge": {"c": 0.056, "perpendicular to c": 0.076}, "C": {"c": 0.067, "perpendicular to c": 0.061}}}, "ground_state": {"method": "r²SCAN", "program": "dft", "energy_above_hull_meV_per_atom": 0, "magnetic_order": "none"}, "notes_on_the_results": {"notes": ["The zone's boundary is listed only where a wave doubles the cell. The softest mode there has 52% of its kinetic energy on V and 42% on Ge, and moves the atoms mostly perpendicular to c."]}, "run_times": {"this_property": ["r²SCAN single point (8 atoms, 1,024 k-points): 12 s on 4 vCPUs (AMD EPYC).", "r²SCAN single point, 32 runs: from 15 s (8 atoms, 1,024 k-points) to 6.6 min (32 atoms, 256 k-points) on 16 vCPUs, summing to 67 min.", "phonopy, phonon spectrum and thermal properties from given force constants (8 atoms): 2 s on 4 vCPUs (AMD EPYC).", "phonopy, phonon density of states from given force constants (8 atoms): 2 s on 4 vCPUs (AMD EPYC).", "phonopy, phonon dispersion from given force constants (8 atoms): 1 s on 4 vCPUs (Intel Xeon).", "Together these used 18 vCPU-hours."]}}